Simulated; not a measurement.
{"formula": "CaCu4P3", "space_group": "P4/mmm", "property": "Bader charges", "method": {"name": "r²SCAN, with Bader's analysis of the density", "program": "our DFT code", "known_error": "In our tests on over 100 crystals, our DFT code's and VASP's mean charges of an element differed by 0.01 e in the median, and by about 0.3 e at most, in perchlorates, where our DFT code's match a calculation with all the electrons."}, "notes": ["A Bader charge is not an oxidation state: in a salt it's usually smaller, and in an alloy it also counts how the atoms share the space.", "Our own script averages the atoms' charges, and gives any maximum of the density on a bond between two like atoms of a non-metal or metalloid to those atoms.", "Electrons between the atoms, as in an electride, count as an atom's unless the density has a maximum there."], "values": {"mean_charges_e": {"Ca": 1.4, "Cu": 0.26, "P": -0.81}, "mean_basin_volumes_Å3": {"Ca": 12.5, "Cu": 12.4, "P": 18.4}}, "structure": {"cell": {"a": 3.976, "c": 7.422}, "sites": [["Ca", "1a", 0, 0, 0], ["Cu", "4i", 0, 0.5, 0.3221], ["P", "1b", 0, 0, 0.5], ["P", "2h", 0.5, 0.5, 0.1511]], "relaxed_in": "r²SCAN", "starting_structure": "a calculated one from the Alexandria database"}, "ground_state": {"method": "r²SCAN", "program": "our DFT code", "energy_above_hull_meV_per_atom": 0, "magnetic_order": "none"}, "run_times": {"this_property": ["Our DFT code, r²SCAN single point with Bader charges (8 atoms, 810 k-points): 23 s on 4 vCPUs (AMD EPYC)."]}}